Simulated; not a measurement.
{"formula": "Ba2CaPt", "space_group": "Pnna", "property": "electric field gradients and quadrupole couplings", "method": {"name": "r²SCAN", "program": "dft", "known_error": "These runs use's own PAW data, which differ from the ground state's."}, "notes": ["The gradients are for atoms at rest. Vzz is the tensor's principal value of largest size. A coupling is the size of eQVzz/h, for the isotope's tabulated quadrupole moment Q (Stone, IAEA, INDC(NDS)-0833, 2021).", "Spin–orbit coupling is left out, which can move the gradients at and beside Pt. In our tests it moved some heavy elements' by next to nothing, and Bi's in Bi₂Se₃ by over half.", "We haven't compared a gradient at Pt with measurement, so the known error doesn't cover it."], "caution": "Some of these results are doubtful; see the notes after them.", "values": {"sites": {"Ba": {"Vzz_1e21_V_per_m2": 5.16, "asymmetry": 0.38, "isotope": "137Ba", "quadrupole_coupling_size_MHz": 29.4, "highest_NQR_line_MHz": 15.1}, "Ca": {"Vzz_1e21_V_per_m2": -3.59, "asymmetry": 0.14, "isotope": "43Ca", "quadrupole_coupling_size_MHz": 3.54, "highest_NQR_line_MHz": 0.757}, "Pt": {"Vzz_1e21_V_per_m2": 6.79, "asymmetry": 0.38, "Vzz_axis": "towards a neighbouring Ba"}}}, "structure": {"cell": {"a": 7.826, "b": 7.198, "c": 12.855}, "sites": [["Ba", "8e", 0.0792, 0.2321, 0.0817], ["Ca", "4d", 0.6156, 0.25, 0.25], ["Pt", "4c", 0.25, 0, 0.903]], "relaxed_in": "r²SCAN", "starting_structure": "a calculated one from the Alexandria database"}, "ground_state": {"method": "r²SCAN", "program": "dft", "energy_above_hull_meV_per_atom": 21, "magnetic_order": null}, "notes_on_the_results": {"notes": ["By Löwdin's projections in the DFT code, Pt's d orbitals hold 9.19 electrons, and dxy + dx²−y² − (dxz + dyz)/2 − dz² is +0.01, with z along the axis of Vzz. These counts move charge from anions to cations, so they compare only between sites with like neighbours, and to about 0.03 electron. A positive imbalance makes Vzz more positive, but uneven p orbitals, which aren't counted, often outweigh it.", "The gradient at Pt is what is left of large parts that cancel.", "At Ba and Ca, a coarser mesh of k-points may change the gradient by up to a quarter, or by 0.04 × 10²¹ V/m² where it is small."]}, "run_times": {"this_property": ["r²SCAN single point with electric field gradients (16 atoms, 280 k-points): 2.3 min on 4 vCPUs (Intel Xeon).", "r²SCAN single point with electric field gradients on a coarser k-mesh as a check (16 atoms, 120 k-points): 3.5 min on 4 vCPUs (Intel Xeon).", "r²SCAN single point (16 atoms, 120 k-points): 24 s on 16 vCPUs (AMD EPYC).", "Together these used 30 vCPU-minutes."]}}